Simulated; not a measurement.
{"molecule": "La(iPrCp)", "what": "The cross section and rate for the ionisation of (isopropylcyclopentadienyl)lanthanum by electrons, with its polarisability, in the gas", "formula": "C8H11La", "ligands": {"iPrCp": "isopropylcyclopentadienyl"}, "about": "Each species is calculated as one molecule in vacuum, in its lowest form found. Molecules are chosen to fill series, and some have never been made.", "series": ["The ions of M(iPrCp), in the gas", "The ions of LaX, in the gas", "The ions of La(iPrCp)ₙ, in the gas"], "method": {"structure": "The lowest form found of the neutral, a singlet, from starts that the learned potential OrbMol-v2 proposed. It was relaxed in ωB97X-D3(BJ), in PySCF.", "cross_section": "The binary-encounter-Bethe (BEB) model of Kim and Rudd (Phys. Rev. A 50, 3954), a formula with no fitted constant, on the binding and kinetic energies of Hartree–Fock orbitals from PySCF 2.15.1. Those are in def2-TZVP. The level with the largest share (81%) of the orbital that ωB97X-D3(BJ)'s ion lacks is moved to ωB97M-V's vertical ionisation energy, as is any that lies above that, and the others keep Hartree–Fock's energies, which are often too deep. The rates depend strongly on those levels, so they're rougher than the peak. It's the total over all the ions that a collision gives, but leaves out excitation followed by autoionisation. Orbitals of like energies are listed together. Atoms beyond Ne have that basis uncontracted, and SBKJC core potentials, after Huo and Kim (Chem. Phys. Lett. 319, 576). Ionisation from those cores is left out.", "on_G₀W₀'s_levels": "The same sum, on ωB97X-D3(BJ)'s orbitals in that basis, with their binding energies from PySCF's G₀W₀ (density-fitted, by analytic continuation), and with no level moved. Each estimates a band of the photoelectron spectrum, without spin–orbit coupling, though beyond about 20 eV a real band often breaks up into satellites. Levels that DFT puts deeper than 40 eV only keep DFT's energies, and are marked so. A level's make-up is Löwdin's, in the free atoms' orbitals. Each spin has levels of its own, which only roughly stand for the ion's multiplets.", "dipole_and_polarisability": "ωB97M-V without its VV10 term, in PySCF, with all electrons in x2c-TZVPPall and diffuse functions. The polarisability is the electronic part alone, from the dipole in small static fields."}, "checks_against_measurements": ["On 1 measured peak cross section of a transition metal's compound, BEB on Hartree–Fock's levels is off by 0.30 Å² (2.0%), but that is too few to judge. BEB on G₀W₀'s levels is off by 9.7%.", "The rates, and the cross sections away from the peak, aren't checked.", "On 23 measured first photoelectron bands of transition metals' compounds (mostly closed shells), G₀W₀ is off by a mean of 0.25 eV (2.6%) and at most 0.7 eV, which passes the limit of 5% that was set beforehand. Their deeper levels aren't checked.", "On 16 measured polarisabilities (of hydrides, halides, three metallocenes and OsO4), ωB97M-V is off by a mean of 0.31 Å³ (3.6%), which passes the limit of 6% that was set beforehand, as do its trends. It had no case like this one, so this counts as unchecked."], "doubts": ["Some of these results are doubtful; see the notes after them."], "vertical_ionisation_energy_eV": {"ωB97M-V": 4.73, "PBE0-D3(BJ)": 4.76, "r²SCAN-D4": 4.83, "B2GP-PLYP-D3(BJ)": 4.79, "CCSD(T)": 4.86}, "Hartree–Fock_orbitals_[binding_eV,kinetic_eV,electrons]": [[4.5, 6.6, 1, "moved to the ionisation energy"], [5.3, 15.8, 1], [8.7, 29.3, 2], [9.0, 28.0, 2], [13.0, 33.0, 3], [13.1, 32.2, 1], [13.1, 37.1, 2], [13.9, 28.6, 2], [14.4, 33.2, 4], [14.9, 31.5, 4], [15.7, 28.9, 2], [16.0, 29.2, 2], [16.9, 26.6, 2], [18.6, 29.5, 2], [19.6, 31.6, 2], [20.3, 35.0, 2], [22.3, 35.8, 2], [25.4, 36.0, 2], [25.9, 39.1, 4], [27.2, 27.3, 3], [27.9, 24.8, 3], [29.5, 34.9, 2], [32.4, 35.3, 2], [48.4, 17.0, 2], [305.6, 435.9, 16]], "BEB_cross_section_Å²": {"8 eV": 3.92, "10 eV": 6.03, "12 eV": 7.89, "15 eV": 10.4, "20 eV": 15.0, "30 eV": 21.1, "50 eV": 25.7, "70 eV": 26.1, "100 eV": 24.6, "200 eV": 18.9, "500 eV": 10.8, "1000 eV": 6.49}, "its_peak": {"eV": 63, "Å²": 26.2}, "BEB_rate_coefficient_for_Maxwellian_electrons_m³_per_s": {"kT = 2 eV": {"value": 8.8e-15, "with_the_methods'_highest_and_lowest_ionisation_energies": [8.2e-15, 8.8e-15]}, "kT = 3 eV": {"value": 2.8e-14, "with_the_methods'_highest_and_lowest_ionisation_energies": [2.7e-14, 2.8e-14]}, "kT = 5 eV": {"value": 8.6e-14, "with_the_methods'_highest_and_lowest_ionisation_energies": [8.3e-14, 8.6e-14]}, "kT = 10 eV": {"value": 2.6e-13, "with_the_methods'_highest_and_lowest_ionisation_energies": [2.6e-13, 2.6e-13]}}, "on_G₀W₀'s_levels": {"G₀W₀_levels_[binding_eV,kinetic_eV,electrons,make-up]": [[4.9, 11.3, 2, "64% La 6s, 31% La 5d"], [8.4, 31.2, 2, "85% C 2p"], [8.6, 29.4, 2, "87% C 2p"], [11.8, 34.3, 2, "66% C 2p, 32% H 1s"], [11.8, 38.2, 2, "79% C 2p"], [12.1, 32.7, 2, "72% C 2p, 24% H 1s"], [12.9, 32.4, 6, "74% C 2p, 21% H 1s"], [13.5, 31.9, 4, "68% C 2p, 29% H 1s"], [14.2, 29.3, 2, "72% C 2p, 22% H 1s"], [14.6, 30.2, 2, "68% C 2p, 26% H 1s"], [15.4, 27.4, 2, "69% C 2p, 24% H 1s"], [16.6, 31.1, 2, "64% C 2p, 21% H 1s"], [17.4, 30.9, 2, "54% C 2p, 26% H 1s"], [17.8, 35.6, 2, "52% C 2p, 23% C 2s"], [19.5, 36.6, 2, "38% C 2p, 33% C 2s"], [22.1, 37.0, 2, "50% C 2s, 31% H 1s"], [22.1, 41.0, 4, "51% C 2s, 29% C 2p"], [24.4, 33.7, 2, "45% La 5p, 32% C 2s"], [25.0, 30.4, 2, "54% La 5p, 30% C 2s"], [25.2, 25.4, 4, "84% La 5p"], [27.2, 32.8, 2, "50% C 2s, 21% C 2p"], [43.9, 17.3, 2, "98% La 5s", "DFT's"], [279.5, 435.5, 16, "99% C 1s", "DFT's"]], "BEB_cross_section_Å²": {"8 eV": 3.95, "10 eV": 6.22, "12 eV": 8.16, "15 eV": 11.6, "20 eV": 17.2, "30 eV": 24.5, "50 eV": 29.5, "70 eV": 29.7, "100 eV": 27.9, "200 eV": 21.2, "500 eV": 12.0, "1000 eV": 7.21}, "its_peak": {"eV": 61, "Å²": 29.9}, "BEB_rate_coefficient_for_Maxwellian_electrons_m³_per_s": {"kT = 2 eV": 9.1e-15, "kT = 3 eV": 3e-14, "kT = 5 eV": 9.4e-14, "kT = 10 eV": 3e-13}, "agreement": "Its first level, at 4.88 eV, is 3% above ωB97M-V's vertical ionisation energy without its spin–orbit shift. Its peak is 14% above that on Hartree–Fock's levels, and its rate at kT = 3 eV is 6% above theirs."}, "in_ωB97M-V": {"dipole_moment_D": 0.53, "mean_polarisability_Å³": 42.5}, "atoms_in_ωB97X-D3(BJ)_Å": "La 0.000 0.000 0.000; C 0.829 2.124 -1.492; C 1.231 2.453 -0.170; C 0.698 3.617 0.642; C 1.196 4.945 0.051; C 1.055 3.514 2.125; C 2.252 1.541 0.198; C 2.485 0.661 -0.892; C 1.607 1.025 -1.940; H 0.069 2.652 -2.072; H -0.405 3.605 0.555; H 2.296 5.000 0.106; H 0.908 5.046 -1.006; H 0.781 5.802 0.605; H 2.146 3.573 2.274; H 0.596 4.338 2.693; H 0.704 2.564 2.562; H 2.782 1.525 1.151; H 3.224 -0.141 -0.920; H 1.545 0.554 -2.922", "notes_on_the_results": {"doubts": ["The methods disagree on the spin of La(iPrCp): the triplet is lower in PBE0-D3(BJ) and r²SCAN-D4, by up to 0.03 eV. The relaxed La(iPrCp) is taken as the singlet in every method.", "In ωB97M-V, La(iPrCp) is a mixture of spins (⟨S²⟩ is 0.43, against 0.00 for a pure singlet), and no energy is corrected for that.", "The lowest state of La(iPrCp)⁺ at the neutral's structure differs from the neutral's by more than one electron's orbital, so a spectrum's first strong band may be another's."]}, "run_times": ["ωB97X-D3(BJ) relaxations of a neutral species, with its vibrations, and its single points in four functionals and with spin–orbit coupling, and its ions at that structure, its Hartree–Fock orbitals and its dipole in small fields, in PySCF (20 atoms): 2,859 s on 16 vCPUs (Intel Xeon).", "ωB97X-D3(BJ) single points of a neutral and its cation, with the neutral's Hartree–Fock orbitals and G0W0 levels, in PySCF (20 atoms): 547 s on 16 vCPUs (AMD EPYC)."]}